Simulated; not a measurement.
{"formula": "MgCd2ZnSe4", "space_group": "I-4", "property": "point defect", "of": {"defect": "Al on Mg's site"}, "method": {"name": "HSE06 supercell at one k-point, with the atoms held where r²SCAN+rVV10 left them after a search in PBEsol, and corrected for its size", "program": "VASP 6.6.1, with our DFT code for the band gap and the permittivities, and pydefect 0.10.1 for the correction", "known_error": "Twenty donors' levels were 0.13 eV from measured ones on average, but the eight deeper than 0.1 eV were 0.3 off and the worst 1.2."}, "notes": ["Charges from +1 to −1 were calculated, in a supercell of 48 atoms whose images lie 11.1 Å apart. There, at one mean-value k-point, away from Γ, VASP relaxed nine defect structures with PBEsol, and then, with r²SCAN+rVV10, the best at each charge that the defect held. A relaxation stops, often at its first step in the second functional, once it is predicted to gain under 4 meV more in the first or 8 meV in the second, and that gain is counted. One that runs out of steps may have up to 50 meV left. The size correction (after Kumagai and Oba) uses a static permittivity of 8.8.", "Only the nearest neighbours are listed, so longer bonds may be left out.", "A shallow level's depth isn't the hybrid's own, since the model takes its mass and permittivity from the study in r²SCAN.", "The remaining notes are on the crystal's structure and ground state.", "The gap in r²SCAN+rVV10 is typically 20 to 30% too narrow, by our tests."], "caution": "Some of these results are doubtful; see the notes after them.", "values": {"host_band_gap_eV": 2.23, "stable_charges": [1, 0], "transition_levels": [{"charges": "+1/0", "above_valence_band_eV": 2.2, "below_conduction_band_eV": 0.03, "kind": "shallow donor"}]}, "structure": {"cell": {"a": 5.946, "c": 11.843}, "sites": [["Mg", "2a", 0, 0, 0], ["Cd", "2b", 0, 0, 0.5], ["Cd", "2c", 0, 0.5, 0.25], ["Zn", "2d", 0, 0.5, 0.75], ["Se", "8g", 0.2299, 0.2579, 0.8716]], "relaxed_in": "r²SCAN+rVV10", "starting_structure": "a calculated one from the Open Quantum Materials Database"}, "ground_state": {"method": "r²SCAN+rVV10", "program": "our DFT code", "energy_above_hull_meV_per_atom": 12, "magnetic_order": "none"}, "notes_on_the_results": {"notes": ["VASP then ran HSE06 on two of the defect's structures and on the perfect cell, with the atoms held. Those are the states that were stable in r²SCAN or might become so, and the hybrid hasn't tested any other charge. The valence-band top is the perfect cell's highest level, moved by r²SCAN's step from its k-point to the true top, and the gap of 2.2 eV is HSE06's by our DFT code.", "As the Fermi level rises through the gap, the defect's charge goes from +1 to 0. (+1/0) is shallow: no deeper state of its electron was found, and a hydrogen-like model with a calculated band mass of 0.15 free-electron masses binds it by roughly 0.027 eV. No negative state was found to be stable in the gap.", "Counting from the valence-band top, the study from r²SCAN+rVV10's energies, in the same gap, has (+1/0) shallow, about 0.027 eV from the conduction-band bottom by a hydrogen-like model.", "At a charge of +1, it has 4 Se at 2.42 Å, where Mg had 4 Se at 2.56 Å.", "In HSE06 some of the charge is in a band at a charge of 0, so that state is left out.", "At a charge of −1 the extra electrons spread widely from each of the search's usual starting structures that settled in PBEsol, whose conduction band lies too low. So four distorted starting structures were relaxed again at a k-point where that band lies 0.73 eV higher. The lowest structure that kept those electrons localised was relaxed in r²SCAN+rVV10 at the usual k-point, and kept them there too.", "These further numbers aren't settled. A state at a charge of 0 isn't counted, since some of the charge is in a band. If it is counted, then by HSE06's own states, at +1 and 0, (+1/0) lies 0.63 eV inside the conduction band. The energy of so spread an electron depends on the cell. At its one k-point, the perfect crystal's lowest empty level lies 1.03 eV above the conduction-band bottom, and the electron gains up to 0.10 eV by exchange with itself."]}, "run_times": {"this_property": ["Our DFT code, r²SCAN single point, 2 runs (8 atoms): 6 s (4×4×4 k-mesh) and 14 s (200 k-points) on 4 vCPUs.", "Our DFT code, r²SCAN single point with band energies, 3 runs (8 atoms): from 11 s (4×4×4 k-mesh, bands at 62 k-points) to 14 s (5×5×5 k-mesh, bands at 4 k-points) on 4 vCPUs, summing to 39 s.", "Our DFT code, HSE06 single point (8 atoms, 4×4×4 k-mesh): 39 s on 16 vCPUs (AMD EPYC).", "Our DFT code, r²SCAN DFPT Γ-point phonons, permittivity and Born charges with their ground state (8 atoms, 75 k-points, further k-points of its own for the field's response): 43 s on 16 vCPUs (AMD EPYC).", "pydefect, finite-size charge corrections, 10 runs: 2 to 3 s each on 4 vCPUs, summing to 21 s.", "Its runs, timed or not, include those on the perfect crystal, and the semilocal search for the defect's structures."]}}